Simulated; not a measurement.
{"formula": "Y2NiIrIn4", "space_group": "Amm2", "property": "Mössbauer parameters", "of": {"nucleus": "193Ir"}, "method": {"name": "r²SCAN", "program": "dft", "known_error": "These runs use's own PAW data, which differ from the ground state's."}, "notes": ["Spin–orbit coupling is left out, which can move the gradients at and beside Ir and In. In our tests it moved some heavy elements' by next to nothing, and Bi's in Bi₂Se₃ by over half."], "structure": {"cell": {"a": 7.568, "b": 4.323, "c": 10.373}, "sites": [["Y", "2a", 0, 0, 0], ["Y", "2b", 0.5, 0, 0.1394], ["Ni", "2a", 0, 0, 0.2821], ["Ir", "2b", 0.5, 0, 0.852], ["In", "4c", 0.1931, 0, 0.7104], ["In", "4c", 0.2932, 0, 0.4235]], "relaxed_in": "r²SCAN", "starting_structure": "a calculated one from the Open Quantum Materials Database"}, "values": {"sites": {"Ir": {"isomer_shift_mm_per_s": 0.02, "quadrupole_splitting_mm_per_s": 1.13, "Vzz_1e21_V_per_m2": 6.7, "asymmetry": 0.79, "Vzz_axis": "along a"}}}, "ground_state": {"method": "r²SCAN", "program": "dft", "energy_above_hull_meV_per_atom": 8, "magnetic_order": "none"}, "notes_on_the_results": {"notes": ["The parameters are for atoms at rest. Velocities are for the γ ray of 73 keV. The splitting has the sign of eQVzz, for the ground level's tabulated quadrupole moment Q of +751 mb (Stone, IAEA, INDC(NDS)-0833, 2021).", "By Löwdin's projections in the DFT code, Ir's d orbitals hold 8.21 electrons, and dxy + dx²−y² − (dxz + dyz)/2 − dz² is +0.09, with z along the axis of Vzz. These counts move charge from anions to cations, so they compare only between sites with like neighbours, and to about 0.03 electron. A positive imbalance makes Vzz more positive, but uneven p orbitals, which aren't counted, often outweigh it.", "The isomer shift is against Ir metal, from the density at the nucleus by a straight line that is fitted to the measured shifts of 7 sites. So few sites make the known error itself unsure, and five of them are complex ions, which we calculated in salts of our own choice."]}, "run_times": {"this_property": ["r²SCAN single point with electric field gradients (8 atoms, 2,304 k-points): 4.5 min on 4 vCPUs (Intel Xeon).", "r²SCAN single point with electric field gradients on a coarser k-mesh as a check (8 atoms, 1,080 k-points): 73 s on 4 vCPUs (Intel Xeon).", "r²SCAN single point (8 atoms, 540 k-points): 60 s on 4 vCPUs (AMD EPYC).", "Together these used 27 vCPU-minutes."]}}